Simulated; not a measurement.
{"formula": "CuAg5Au2", "space_group": "Pbam", "property": "optical response and colour of a metal", "method": {"name": "r²SCAN", "program": "dft", "known_error": "In our tests on 21 metals, its reflectance near 633 nm missed the measured one by 4 percentage points in the median, but by 19 to 28 in copper, TiN and AuAl₂, and in an earlier test by 38 in VN."}, "notes": ["The spectrum is that of independent particles, without local fields or spin–orbit coupling. The free electrons' damping isn't calculated, but taken as 0.1 eV. The transitions between bands are smeared by 0.1 eV, and their lifetimes, which would smooth peaks and dips, are left out.", "A reflectance is a flat surface's at normal incidence, and the colour is that of its mirror reflection in daylight. They and ε are means over polarisations. The film is free-standing and has that mean ε, and the sunlight is AM1.5G. The sphere is far smaller than the wavelength, and a value for a range is a mean over photon energy.", "r²SCAN puts the filled d bands of Ag and Au too high, so any transitions from them begin too low, in a true metal by some tenths of an eV.", "The lowest plasmon is taken as the first energy at which ε₁ rises through zero with an ε₂ under 2, or under 5 if that zero is sharp."], "structure": {"cell": {"a": 7.616, "b": 12.044, "c": 2.903}, "sites": [["Cu", "2a", 0, 0, 0], ["Ag", "2c", 0, 0.5, 0], ["Ag", "4g", 0.0038, 0.2623, 0], ["Ag", "4h", 0.2327, 0.1217, 0.5], ["Au", "4h", 0.2254, 0.8813, 0.5]], "relaxed_in": "r²SCAN", "starting_structure": "a calculated one from the Alexandria database"}, "values": {"unscreened_plasma_energy_of_free_electrons_eV": 8.09, "least_unscreened_plasma_energy_over_polarisations_eV": 7.87, "polarisation_of_plasmon_and_onset": "none, as they are those of the mean ε", "lowest_plasmon_eV": null, "interband_onset_eV": null, "reflectance_percent": {"450 nm": 57, "550 nm": 81, "633 nm": 93, "650 nm": 94}, "permittivity_at_633_nm": {"ε1": -14, "ε2": 2.2}, "interband_ε2": {"0.5 eV": 48, "0.75 eV": 13, "1 eV": 5.4, "1.25 eV": 2.9, "1.5 eV": 1.7, "2 eV": 1.5, "3 eV": 3.9, "5 eV": 4.3}, "plasmonic_quality_−ε1/ε2_at_633_nm": 6.4, "colour_CIELAB": {"L*": 92, "a*": 1, "b*": 20, "C*": 20}, "sunlight_absorbed_by_an_opaque_piece_percent": 15, "daylight_through_a_10_nm_film_percent": 57, "width_of_hyperbolic_range_eV": 0.0, "absorption_of_a_small_sphere_in_water_um2_per_um3": {"400 to 700 nm": 41, "700 to 1350 nm": 0.64}, "mean_interband_ε2_from_800_to_2500_nm": 9.8}, "ground_state": {"method": "r²SCAN", "program": "dft", "energy_above_hull_meV_per_atom": 38, "magnetic_order": "none"}, "notes_on_the_results": {"notes": ["The free electrons' plasma energy is 8.09 eV (7.9 along a, 7.9 along b and 8.5 along c). The mean ε₁ first rises through zero at 6.57 eV, but with an ε₂ of 2.9 that is too damped to count as a plasmon. With such a loss a zero counts only if its width is under a fifth of its energy, and this one's width is more than that energy. The mean ε has no plasmon up to 23 eV.", "Up to 8 eV, the mean ε₂ of the transitions between bands has a local peak of 5.6 at 3.4 eV. It is already over 1 at 0.3 eV, the lowest energy that is looked at, so no onset is given.", "Between 0.5 and 5 eV, a small sphere of it in water absorbs with its most prominent peak at 2.84 eV, where its cross-section for each volume is 78 μm² per μm³ and ε is −4.0 + 3.3i for the polarisation that absorbs most. The sphere's plasmon needs ε₁ near −3.5 and a small ε₂.", "From 6.45 eV to 6.73 eV, ε₁ is negative for one polarisation and positive for another. But to count as hyperbolic it has to be larger in size than ε₂ in both, and no such range is 0.05 eV wide. Within that stretch it comes nearest at 6.54 eV, where ε is −0.03 + 3.0i along a, −0.05 + 2.9i along b and 0.05 + 2.9i along c."]}, "run_times": {"this_property": ["r²SCAN single point with independent-particle optics (16 atoms, 240 k-points, 120-point k-mesh for the optics, 237 bands, k·p interpolation between the k-points): 3.1 min on 16 vCPUs (Intel Xeon)."]}}